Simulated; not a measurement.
{"formula": "WMoS4", "space_group": "P-6m2", "property": "electronic permittivity and Born charges", "method": {"name": "HSE06 perturbation theory, with the ions held, on the structure from r²SCAN+rVV10", "program": "our DFT code", "known_error": "In our tests of HSE06 on 19 crystals without moments, the electronic permittivity was typically 2% from the measured one, and at worst 35% too low."}, "notes": ["The indices and the reflectance, at normal incidence, hold well below the gap and above the vibrations, and the polarisability is by Clausius and Mossotti's relation. A single permittivity is a mean over directions, and the single index and the reflectance follow from the mean electronic permittivity. The principal indices are listed lowest first, and the birefringence is their spread.", "Tensors have x along a and y in the plane of a and b, and a Born tensor is that of the atom at its site's listed position, with a row for each direction of the field. An element's sites are numbered in the structure's order.", "The structure's stability wasn't tested in HSE06.", "The values leave out spin–orbit coupling."], "caution": "Some of these results are doubtful; see the notes after them.", "structure": {"cell": {"a": 3.171, "c": 12.464}, "sites": [["W", "1a", 0, 0, 0], ["Mo", "1d", "1/3", "2/3", 0.5], ["S", "2g", 0, 0, 0.3751], ["S", "2h", "1/3", "2/3", 0.1253]], "relaxed_in": "r²SCAN+rVV10", "starting_structure": "a calculated one from the Alexandria database"}, "values": {"electronic_permittivity": 10.8, "refractive_index": 3.28, "principal_refractive_indices": [2.299, 3.678, 3.678], "birefringence": 1.379, "reflectance_below_the_gap": 0.284, "electronic_polarisability_Å3_per_formula_unit": 19.8, "electronic_permittivity_tensor": [[13.5, 0, 0], [0, 13.5, 0], [0, 0, 5.28]], "born_charges_e": [{"site": "W", "mean": -0.45, "tensor": [[-0.52, 0, 0], [0, -0.52, 0], [0, 0, -0.33]]}, {"site": "Mo", "mean": -0.81, "tensor": [[-1.0, 0, 0], [0, -1.0, 0], [0, 0, -0.44]]}, {"site": "S1", "mean": 0.41, "tensor": [[0.5, 0, 0], [0, 0.5, 0], [0, 0, 0.23]]}, {"site": "S2", "mean": 0.22, "tensor": [[0.26, 0, 0], [0, 0.26, 0], [0, 0, 0.15]]}]}, "ground_state": {"method": "r²SCAN+rVV10", "program": "our DFT code", "energy_above_hull_meV_per_atom": 0, "magnetic_order": "none"}, "repeats": [{"of": "the electrons' response", "report": ["Electronic permittivity: no result. By our estimate, VASP's finite fields in HSE06 would take longer for this cell and gap than we allow."]}], "notes_on_the_results": {"notes": ["Where the gap without exact exchange is narrow or closed, as it is here, HSE06's electronic permittivity can be far off.", "The remaining notes are on the crystal's structure and ground state.", "The crystal's relaxation began in space group P3m1 with 6 atoms in the primitive cell, and ended within 0.03 Å of the higher symmetry of space group P-6m2.", "At its size, the gap in r²SCAN+rVV10 is typically 20 to 40% too narrow, by our tests, and can be under half the real one."]}, "run_times": {"this_property": ["Our DFT code, HSE06 single point (6 atoms, 72 k-points): 9 s on 16 vCPUs (AMD EPYC).", "Our DFT code, HSE06 DFPT permittivity and Born charges with their ground state (6 atoms, 72 k-points, 128-point k-mesh for the field's response in a reduced basis, 16-point k-mesh for the exact exchange in that response): 4.5 min on 32 vCPUs (AMD EPYC).", "Together these used 2.5 vCPU-hours."]}}